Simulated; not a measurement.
{"formula": "Mg3(AsO4)2", "space_group": "P2_1/c", "property": "Seebeck coefficient against doping and temperature", "of": {"carriers": "electrons"}, "method": {"name": "Boltzmann equation at a constant relaxation time, on HSE06's bands with spin–orbit coupling, as our own script fitted them to its levels and r²SCAN's", "program": "The DFT code and BoltzTraP2 26.3.1", "known_error": "In our only tests with gaps over 1 eV in r²SCAN, on three oxides and TiCoSb, whose gaps reach 2.2 eV, it fell short of all 14 measured coefficients, typically by a third. Our checks add no k-points between the lines that a note describes, so a value can occasionally be off by several times what they show, above all where many bands cross near an edge, as in a supercell."}, "notes": ["Each mass is that of one parabolic band with as many electrons and the same conductivity or Seebeck coefficient.", "The values without an axis are for grains of all orientations side by side. In so low a symmetry the axes are the conductivity's principal ones, which are found anew at each doping and temperature.", "While one sign of carrier conducts, the coefficient depends on how the relaxation time changes with energy, and not on its length. The second set of values has scattering in proportion to the density of states, which in doped crystals missed measurements by more, nearly always falling short, and sometimes had the wrong sign.", "The highest power factor is sought among the dopings of 10¹⁷ to 10²¹ per cm³ that give the coefficient the carriers' own sign, and leave the Fermi level within 0.5 eV of the gap.", "Doping only moves the Fermi level in the static crystal's bands, which is crude at 10²¹ per cm³. Phonon drag and polarons are left out, and whether the crystal can be so doped or so heated isn't calculated.", "The remaining notes are on the crystal's structure and ground state.", "The gap in r²SCAN is typically 20 to 30% too narrow, by our tests."], "caution": "The crystal's structure or ground state is in some doubt; see the notes after the results.", "values": {"net_doping_per_cm3": [1e+18, 1e+19, 1e+20, 1e+21], "seebeck_coefficient_microvolt_per_K": {"300 K": [-391, -201, -63, null], "600 K": [-481, -286, -116, null], "900 K": [-535, -338, -156, null]}, "seebeck_coefficient_with_scattering_by_density_of_states_microvolt_per_K": {"300 K": [-345, -160, -40, null], "600 K": [-434, -241, -80, null], "900 K": [-486, -290, -114, null]}, "seebeck_coefficient_by_axis_microvolt_per_K": {"best conducting": {"300 K": [-391, -201, -63, null], "600 K": [-482, -286, -116, null], "900 K": [-535, -339, -157, null]}, "second": {"300 K": [-390, -201, -63, null], "600 K": [-481, -286, -115, null], "900 K": [-535, -338, -156, null]}, "third": {"300 K": [-391, null, -63, null], "600 K": [-482, -286, -116, null], "900 K": [-535, -338, -156, null]}}, "conductivity_over_relaxation_time_1e18_per_ohm_m_s": {"300 K": [0.062, 0.61, 5.9, null], "600 K": [0.06, 0.6, 5.8, null], "900 K": [0.058, 0.58, 5.6, null]}, "conductivity_over_relaxation_time_by_axis_1e18_per_ohm_m_s": {"best conducting": {"300 K": [0.066, 0.65, 6.2, null], "600 K": [0.064, 0.64, 6.2, null], "900 K": [0.062, 0.62, 6.0, null]}, "second": {"300 K": [0.061, 0.6, 5.8, null], "600 K": [0.059, 0.59, 5.7, null], "900 K": [0.057, 0.57, 5.6, null]}, "third": {"300 K": [0.058, null, 5.5, null], "600 K": [0.057, 0.56, 5.5, null], "900 K": [0.055, 0.55, 5.3, null]}}, "fermi_level_above_the_conduction_band_bottom_eV": {"300 K": [-0.05, 0.02, 0.17, null], "600 K": [-0.16, -0.03, 0.15, null], "900 K": [-0.29, -0.1, 0.13, null]}, "conductivity_mass_in_electron_masses": {"300 K": [0.46, 0.46, 0.48, null], "600 K": [0.47, 0.47, 0.49, null], "900 K": [0.48, 0.49, 0.5, null]}, "seebeck_mass_in_electron_masses": {"300 K": [0.45, 0.45, 0.46, null], "600 K": [0.46, 0.46, 0.46, null], "900 K": [0.46, 0.46, 0.47, null]}, "highest_power_factor_over_relaxation_time_1e10_W_per_m_K2_s": {"300 K": 2.8, "600 K": 7.8, "900 K": 14}, "doping_at_that_power_factor_per_cm3": {"300 K": 3e+19, "600 K": 7e+19, "900 K": 1e+20}, "seebeck_coefficient_at_that_power_factor_microvolt_per_K": {"300 K": -133, "600 K": -135, "900 K": -133}, "gap_of_these_bands_eV": 5.98}, "structure": {"cell": {"a": 5.313, "b": 8.326, "c": 9.012, "beta": 120.39}, "sites": [["Mg", "2a", 0, 0, 0], ["Mg", "4e", 0.0028, 0.1428, 0.6033], ["As", "4e", 0.349, 0.6961, 0.3054], ["O", "4e", 0.1727, 0.6244, 0.7413], ["O", "4e", 0.2014, 0.5654, 0.1403], ["O", "4e", 0.2652, 0.6474, 0.4573], ["O", "4e", 0.2899, 0.199, 0.115]], "relaxed_in": "r²SCAN", "starting_structure": "a calculated one from the Materials Project"}, "ground_state": {"method": "r²SCAN", "program": "dft", "energy_above_hull_meV_per_atom": 7, "magnetic_order": "none"}, "notes_on_the_results": {"notes": ["The bands are r²SCAN's, corrected by a fit to HSE06's own levels at 37 k-points. Near the edges the fit misses a point that is left out of it by about 3 meV, on average.", "The bands have a gap of 5.98 eV, against a gap of 4.75 eV in r²SCAN with spin–orbit coupling.", "Within 0.3 eV of their bottom, the conduction bands have minima at Γ (one valley).", "The sums count the calculated bands' states within 1.2 eV of the band edges, with BoltzTraP2's limit on the Fermi function's argument (fd._FD_XMAX) set to 60. For the second set, our script finds the mean squared velocity at each energy in bins of 0.005 meV, on up to eight randomly shifted k-meshes.", "BoltzTraP2 interpolated the bands from 413 k-points that symmetry leaves distinct, and misses further points near the edges by about 2 meV. The crystal's lattice planes lie up to 8.3 Å apart, so each k-point near a band edge was put on a line of 16 across the zone, at right angles to those planes. As a check, the sums were repeated with lines of half as many, and with a Fourier series that is smoother from one line to the next, each time with other random shifts. That changes the given tables of Seebeck coefficients and conductivities by 5% or less, with a coefficient's size taken as at least 86 μV/K and at most 500. Any that it changes by over 5%, or doesn't give, is null, as is an axis's coefficient wherever its conductivity is. So is any mass or power factor that rests on one, or itself changes by over 10%, or whose best doping isn't settled.", "A Seebeck coefficient is also null where the Fermi level would lie over 0.5 eV beyond the gap, which wasn't calculated.", "The remaining notes are on the crystal's structure and ground state.", "The crystal lies 7 meV per atom above another structure of this formula, one from the Materials Project in space group I-4."]}, "run_times": {"this_property": ["r²SCAN+SOC single point with band energies, 5 runs (26 atoms, 36 k-points): from 10 s (bands at 7 k-points) to 75 s (bands at 51 k-points) on 16 vCPUs, summing to 4.0 min.", "Gaussian-process model of a hybrid's correction to the bands, 3 runs: 1 to 2 s each on 4 vCPUs (AMD EPYC), summing to 4 s.", "HSE06+SOC single point with band energies, 4 runs (26 atoms, 12 k-points, light settings): from 1.8 min to 2.4 min (both of those: bands at 9 k-points) on 32 vCPUs (Intel Xeon), summing to 8.0 min.", "r²SCAN+SOC single point with band energies, 4 runs (26 atoms, 36 k-points, bands at 68 k-points): 58 s to 2.2 min each on 16 vCPUs (Intel Xeon), summing to 6.7 min.", "BoltzTraP2, band interpolation and Boltzmann transport, 3 runs (26 atoms, 22 bands): from 35 s (413 irreducible k-points) to 38 s (292 irreducible k-points) on 4 vCPUs (AMD EPYC), summing to 1.8 min.", "BoltzTraP2, band interpolation and search for valleys (26 atoms, 22 bands, 147 irreducible k-points): 5 s on 4 vCPUs (AMD EPYC).", "Together these used 7.2 vCPU-hours."]}}